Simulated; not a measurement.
{"formula": "MgMnZrS4", "space_group": "Imma", "property": "magnetocrystalline anisotropy and orbital moments", "method": {"name": "r²SCAN with spin–orbit coupling, in the projected form, by second variation, without the spins' canting", "program": "dft", "known_error": "On insulators with first-row d³ or high-spin d⁵ ions in our tests, it missed the measured anisotropy by up to 0.35 meV per magnetic atom. On eight of those in the DFT code, second variation missed by up to 0.13 meV, which was half of that crystal's measured value, and gave the wrong sign for one with a tiny anisotropy. r²SCAN has no unique form for spins that can tilt. On 60 random magnets with small cells, in the DFT code but with older PAW data and coarser k-meshes, the spin–orbit part in its multicollinear form, which we trust less, differed from the projected form's by a median of 21%, and had the other sign for 6."}, "notes": ["The anisotropy is for 0 K, and includes the dipolar energy. We haven't tested the orbital moments against measurements.", "The remaining notes are on the crystal's structure and ground state.", "r²SCAN can choose the wrong magnetic order, or give one to a crystal that really has none."], "caution": "Some of these results are doubtful; see the notes after them.", "structure": {"cell": {"a": 7.448, "b": 7.539, "c": 10.75}, "sites": [["Mg", "4e", 0, 0.25, 0.6403], ["Mn", "4c", 0.25, 0.25, 0.25], ["Zr", "4a", 0, 0, 0], ["S", "8h", 0, 0.0202, 0.2374], ["S", "8i", 0.2377, 0.25, 0.0019]], "relaxed_in": "r²SCAN", "starting_structure": "a calculated one from the Alexandria database"}, "values": {"anisotropy_constant_MJ_per_m3": 0.0017, "anisotropy_energy_meV_per_magnetic_atom": 0.0016, "hard_axis": "a", "direction_is_clear_of_the_known_error": false, "orbital_moments_μB": {"spins along c": {"Mn": 0.004}, "spins along b": {"Mn": 0.004}}}, "ground_state": {"method": "r²SCAN", "program": "dft", "energy_above_hull_meV_per_atom": 45, "magnetic_order": "antiferromagnetic"}, "notes_on_the_results": {"notes": ["In the calculated order, spins are opposed in all of the Mn–Mn pairs at 3.72 Å. The real crystal's pattern can be another.", "Spin–orbit coupling is added to the collinear state by second variation. In r²SCAN the spin moments within atomic spheres are Mn ±4.32 μB. Without spin–orbit coupling, and on a rough k-mesh, the gap is about 0.3 eV.", "The easiest direction comes out as c. Spins along b cost 0.0016 meV per magnetic atom more, and along a, the hardest, 0.0605. The barrier between the first two is K = 0.0017 MJ/m³. K is less than semilocal functionals usually miss by in an insulator, so which direction is easier isn't settled.", "In meV per magnetic atom, the energy along b less that along c is made of −0.0023 from spin–orbit coupling in second variation and +0.0039 from the dipolar fields between the atoms (without a sample's shape). Half the change in each element's spin–orbit energy is Mg −0.0001, Mn +0.0069, Zr −0.0009, S −0.0086. That splits what two elements cause together equally between them, and would add up to the first part if second order were exact.", "Orbital moments are means over a site's atoms, projected on orthogonalised (Löwdin) atomic orbitals, in second variation, and positive where parallel to the atom's spin.", "The elements' parts nearly cancel, so second variation may be far off a self-consistent result.", "The dipolar part is summed over the spin density of the run without spin–orbit coupling. It leaves out each atom's field on itself, taking an atom to be all the points that lie nearest to it. With touching spheres as the atoms, it would be +0.0056 meV per magnetic atom, in place of +0.0039.", "In its projected form, r²SCAN sees the spin density only along the direction that is being tested, so a tilt of the spins away from that direction has no exchange field. Symmetry lets the spins cant when they lie along some of these directions. The projected form leaves out the energy of that canting, which can exceed the whole anisotropy, and reverse its sign. Second variation in the multicollinear form, which includes canting but can also give an ion a false anisotropy, above all one of spin ½, would make the whole energy along b less that along c −0.0026 meV per magnetic atom, in place of +0.0016, and b the easiest direction.", "The finest k-mesh has 192 points, with a smearing of 0.05 eV. The directions are compared by their free energies at that smearing. The PAW data and the cutoff, of 528 eV, are the defaults of the DFT code.", "The remaining notes are on the crystal's structure and ground state.", "Calculated moments can open a gap as narrow as this crystal's in one that is really a metal, as r²SCAN's do in TaSe₂, though a real gap may also be wider."]}, "run_times": {"this_property": ["r²SCAN single point (28 atoms, 24 k-points, spin-polarised): 25 s on 8 vCPUs (Intel Xeon).", "NumPy and SciPy, dipolar sum over the spin density: 27 s on 8 vCPUs (Intel Xeon).", "r²SCAN single point with force-theorem magnetic anisotropy, continued from the converged state, 3 runs (28 atoms, 24 k-points, spin-polarised): from 70 s to 3.9 min (192-point k-mesh for the non-self-consistent bands) on 8 vCPUs (Intel Xeon), summing to 8.4 min.", "Together these used 74 vCPU-minutes."]}}